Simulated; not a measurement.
{"material": "amorphous SiO₂/largely crystalline HfO₂ with an oxide layer of 75% P and 25% Y", "family": "dipole layers between amorphous silica and largely crystalline hafnia", "design": {"dopant": "P", "codopant": "Y", "share": 25}, "added_cations_1e14_per_cm2": {"P": 5.44, "Y": 1.81}, "method": "Learned potentials made this structure. NEP89 quenched the two films, and PET-MAD relaxed them, and then, with every mass set to 25 u, melted the middle of the stack at 5000 K, held it at 3200 K for 4.5 ps, cooled it to 1400 K in 9 ps and then to 100 K, and relaxed it. r²SCAN at 500 eV (PAW, Γ point, dipole correction) then relaxed it for up to 12 steps, towards 0.12 eV/Å. Atoms tagged 0 stayed where the potentials put them, and those tagged 2 moved as one body. The undoped stacks' and crystalline oxides' values were calculated beforehand in the DFT code, with the same PAW files. A threshold shift is the vacuum step of a blank, which is the same stack with a layer of HfO₂, less this stack's. Each film's order is measured by the strongest Bragg peak of its outermost 12 cations, which is 1 in a perfect crystal. With only that many atoms, even a glass has a sizeable peak by chance. They are mostly atoms that are held during the melt, so either film can be less ordered nearer the layer. A cell counts only if a chain of bonds to oxygen joins the silica to the hafnia. By our own rule, a bond is within 1.25 times the sum of two covalent radii, or 3.1 Å for Ag, Cd, Hg, Tl, Pb, Bi and Po. This test wasn't applied to the blank's cells, or to those of the check against measurements. In trials with P alone, no chain of bonds joined the silica to the hafnia in 3 of 16 cells. The shift of such a cell is that of two separate faces with the oxide between them, and not of a bonded gate stack.", "check_against_measurements": "This method missed its check: for six elements, differences between mean shifts were 0.32 V off, where 0.25 was allowed and predicting no change gives 0.44. That supports a large change's direction, and not its size. The other quantities are unchecked. No measured shift was compared for P. Measured with Y alone, in other stacks: −0.14 V for 0.1 nm of its oxide, and −0.22 V for 0.7 nm (Zheng et al., IEEE Transactions on Electron Devices, 2022).", "limits": "There is no silicon channel, gate metal or fixed charge, and the layer was put at the interface by hand. The potentials have no explicit long-range electrostatics. PET-MAD's energies favour large dipoles more than r²SCAN's do, so it probably exaggerates differences between layers. The slab's free faces can set its gap. The melt's height is fixed by an assumed volume for each oxide, which the added thickness mostly repeats.", "zero_of_the_shifts": "The blank only adds HfO₂ to HfO₂, which should shift nothing, yet its vacuum step lies 0.26 ± 0.05 V from that of the stack with no layer, for an unknown cause. So the zero of these shifts is unsure by about that much, and those from the blank were mostly more negative than the measured ones.", "threshold_shift_of_all_cells_V": {"mean": -0.42, "standard_error": 0.111, "cells": 114, "mean_from_the_stack_with_no_layer": -0.139}, "r2SCAN": {"vacuum_step_hafnia_less_silica_eV": -0.935, "slab_gap_eV": 4.258, "highest_filled_state_shares": {"O": 0.94, "Si": 0.03, "Hf": 0.03, "P": 0.0, "Y": 0.0}, "lowest_empty_state_shares": {"O": 0.38, "Si": 0.0, "Hf": 0.61, "P": 0.0, "Y": 0.0}, "threshold_shift_V": -0.565, "largest_force_left_eV_per_angstrom": 0.095, "dopants": {"P": {"effective_coordination_number": 3.93, "oxygen_bond_angstrom": 1.535, "share_of_its_oxygens_on_Si": 0.33, "share_of_its_oxygens_on_Hf": 0.42}, "Y": {"effective_coordination_number": 5.57, "oxygen_bond_angstrom": 2.243, "share_of_its_oxygens_on_Si": 0.17, "share_of_its_oxygens_on_Hf": 0.42}}, "strongest_Bragg_peak_of_the_outermost": {"Hf": 1.0, "Si": 0.39}, "fewest_bonds_to_cut_to_part_the_films": 6, "Si_O_Si_bridges": 42, "oxygens_on_one_Si": 12, "O_O_bonds": 0}, "structure_from_the_learned_potentials": {"cell_angstrom": [10.5, 10.5, 30.0], "elements": "O Si O O O O Si O O O Si O O O Si O O Si O Si O Si O O O Si O Si Si O Si Si O O O O Si O O O O O Si O O O O O Si Si Si Si O O O O O O O O Si O O Si Si Si O O Si O Si O O Hf O Hf Hf Hf Hf O Hf O Hf Hf O O Hf O Hf O Hf O Hf O O Hf O O O Hf O Hf O O O O O O O O O O Hf O O O O O O O O O O O Hf Hf Hf O Hf O O Hf O O O O Hf O Hf O Hf O O O P O O P O P O P O P O O O O O Y O O O O O Y O P O O", "tags": "01010000100110100100010101110100001000111101111011010101101111101001001111221122122112121211222211111221222112212122211112221221111212111222212111111111111111111111111111", "positions_angstrom": [[2.121, 7.28, 5.21], [7.048, 8.936, 9.738], [10.264, 1.556, 7.945], [6.755, 4.7, 14.012], [2.691, 8.242, 7.7], [8.355, 8.876, 6.765], [4.831, 10.38, 6.094], [0.05, 10.174, 5.985], [8.358, 1.42, 13.913], [6.27, 8.581, 8.333], [0.687, 0.964, 6.722], [2.716, 10.432, 13.33], [1.49, 2.752, 9.901], [10.127, 7.461, 5.581], [0.994, 8.505, 10.928], [0.096, 8.623, 7.997], [5.405, 4.219, 6.36], [5.42, 4.538, 9.938], [1.073, 3.748, 7.55], [0.381, 2.865, 8.705], [3.674, 9.359, 5.516], [8.321, 3.888, 10.406], [3.021, 3.514, 5.687], [8.353, 9.943, 9.647], [0.8, 4.905, 5.226], [8.004, 4.988, 15.005], [6.78, 6.841, 12.756], [5.752, 5.599, 13.019], [0.868, 6.426, 5.794], [7.593, 7.643, 10.502], [1.425, 3.586, 5.975], [3.498, 0.993, 8.317], [4.831, 1.484, 5.62], [4.603, 10.494, 7.686], [5.867, 9.637, 10.662], [6.742, 6.724, 6.603], [9.913, 8.779, 6.535], [4.023, 2.496, 7.919], [3.419, 1.054, 9.913], [9.519, 8.734, 14.518], [9.587, 0.714, 11.627], [8.47, 5.382, 10.995], [6.857, 8.356, 6.847], [4.33, 5.786, 13.765], [1.992, 8.274, 12.15], [9.553, 3.552, 9.389], [6.842, 3.75, 9.698], [1.055, 6.288, 7.413], [3.032, 8.837, 13.246], [8.082, 6.744, 11.773], [1.317, 7.613, 8.303], [9.687, 10.02, 10.597], [0.813, 2.128, 5.572], [0.818, 9.98, 10.17], [2.126, 0.716, 7.464], [5.035, 0.699, 12.374], [4.04, 3.679, 10.125], [6.137, 9.443, 5.851], [8.334, 2.924, 11.692], [1.399, 7.34, 9.876], [3.641, 1.23, 13.086], [2.98, 2.336, 12.13], [2.904, 8.005, 14.602], [5.452, 5.758, 6.974], [9.122, 1.883, 12.637], [3.242, 7.932, 6.182], [4.287, 6.706, 6.367], [5.529, 5.138, 11.456], [4.372, 2.923, 6.376], [5.309, 5.519, 8.58], [2.98, 2.526, 10.512], [9.897, 8.539, 11.3], [0.984, 2.354, 20.511], [2.717, 5.833, 15.019], [2.529, 3.41, 22.768], [4.279, 4.824, 23.254], [3.373, 3.076, 17.622], [9.659, 3.378, 20.623], [4.279, 10.072, 23.268], [6.034, 5.936, 22.974], [5.936, 10.231, 20.442], [9.528, 3.407, 22.773], [0.779, 4.822, 23.254], [2.568, 8.413, 20.564], [3.77, 7.087, 19.77], [2.529, 0.684, 22.972], [7.789, 5.104, 18.398], [4.278, 8.698, 24.74], [1.911, 0.878, 19.44], [7.775, 3.449, 24.727], [9.917, 1.932, 17.47], [9.348, 6.797, 12.85], [9.53, 2.156, 24.356], [2.528, 8.658, 22.784], [4.276, 3.452, 24.725], [0.78, 10.07, 23.268], [1.698, 2.031, 17.7], [5.759, 4.43, 18.765], [0.027, 0.456, 18.747], [4.21, 6.085, 18.137], [4.706, 7.989, 17.168], [7.781, 4.822, 23.258], [0.779, 6.256, 24.785], [9.407, 6.304, 18.659], [4.28, 1.013, 24.785], [6.026, 3.412, 22.77], [6.027, 8.66, 22.785], [0.71, 4.755, 21.138], [7.759, 4.422, 20.695], [0.78, 1.012, 24.786], [0.782, 3.451, 24.725], [8.534, 0.91, 16.781], [2.53, 7.403, 24.364], [3.449, 2.269, 19.617], [7.785, 6.256, 24.788], [9.529, 0.679, 22.977], [6.031, 0.685, 22.974], [2.852, 4.663, 18.836], [3.76, 4.559, 16.334], [6.019, 1.618, 20.122], [1.006, 10.073, 21.065], [9.53, 5.934, 22.97], [9.527, 8.656, 22.783], [4.279, 6.258, 24.784], [5.916, 3.49, 20.559], [7.778, 10.07, 23.27], [6.03, 2.16, 24.355], [9.244, 3.554, 18.567], [2.434, 3.837, 20.635], [8.871, 1.637, 20.462], [0.874, 7.444, 19.881], [2.53, 2.161, 24.354], [4.104, 9.859, 21.129], [2.528, 5.937, 22.969], [6.442, 6.797, 18.256], [2.603, 9.556, 18.898], [9.566, 10.286, 20.461], [7.78, 1.011, 24.79], [9.531, 7.403, 24.364], [0.78, 8.698, 24.74], [6.031, 7.405, 24.366], [8.544, 6.534, 15.137], [7.775, 8.696, 24.741], [7.709, 9.905, 21.204], [0.174, 3.436, 14.437], [9.362, 4.271, 14.418], [1.458, 4.255, 14.425], [10.231, 7.62, 18.834], [4.006, 1.854, 14.544], [6.176, 8.225, 17.612], [2.65, 6.622, 16.879], [4.477, 0.888, 15.753], [0.569, 6.72, 14.688], [5.68, 9.783, 12.208], [4.809, 1.841, 16.909], [7.678, 4.581, 16.521], [4.566, 8.76, 12.609], [6.955, 9.619, 12.933], [0.311, 8.116, 17.529], [2.323, 8.725, 16.777], [3.254, 0.073, 16.123], [0.083, 2.605, 13.132], [7.163, 8.55, 16.56], [4.294, 4.492, 21.188], [5.641, 0.083, 15.28], [7.847, 10.188, 15.094], [6.14, 9.282, 18.739], [9.703, 7.254, 14.323], [0.137, 2.573, 15.674], [9.208, 8.618, 19.406]]}, "structure_after_r2SCAN": {"cell_angstrom": [10.5, 10.5, 30.0], "elements": "O Si O O O O Si O O O Si O O O Si O O Si O Si O Si O O O Si O Si Si O Si Si O O O O Si O O O O O Si O O O O O Si Si Si Si O O O O O O O O Si O O Si Si Si O O Si O Si O O Hf O Hf Hf Hf Hf O Hf O Hf Hf O O Hf O Hf O Hf O Hf O O Hf O O O Hf O Hf O O O O O O O O O O Hf O O O O O O O O O O O Hf Hf Hf O Hf O O Hf O O O O Hf O Hf O Hf O O O P O O P O P O P O P O O O O O Y O O O O O Y O P O O", "tags": "01010000100110100100010101110100001000111101111011010101101111101001001111221122122112121211222211111221222112212122211112221221111212111222212111111111111111111111111111", "positions_angstrom": [[2.121, 7.28, 5.21], [7.061, 9.012, 9.704], [10.264, 1.556, 7.945], [6.671, 4.758, 13.923], [2.691, 8.242, 7.7], [8.355, 8.876, 6.765], [4.831, 10.38, 6.094], [0.05, 10.174, 5.985], [8.389, 1.396, 13.789], [6.27, 8.581, 8.333], [0.687, 0.964, 6.722], [2.703, 10.506, 13.264], [1.472, 2.759, 9.898], [10.127, 7.461, 5.581], [0.985, 8.562, 10.881], [0.096, 8.623, 7.997], [5.405, 4.219, 6.36], [5.404, 4.521, 9.903], [1.073, 3.748, 7.55], [0.381, 2.865, 8.705], [3.674, 9.359, 5.516], [8.285, 3.911, 10.343], [3.021, 3.514, 5.687], [8.373, 9.997, 9.567], [0.8, 4.905, 5.226], [7.922, 5.058, 14.905], [6.7, 6.892, 12.659], [5.675, 5.652, 12.944], [0.868, 6.426, 5.794], [7.609, 7.726, 10.462], [1.425, 3.586, 5.975], [3.498, 0.993, 8.317], [4.831, 1.484, 5.62], [4.603, 10.494, 7.686], [5.88, 9.745, 10.602], [6.742, 6.724, 6.603], [9.913, 8.779, 6.535], [4.023, 2.496, 7.919], [3.407, 1.067, 9.911], [9.427, 8.808, 14.412], [9.636, 0.868, 11.438], [8.404, 5.427, 10.883], [6.857, 8.356, 6.847], [4.245, 5.866, 13.652], [2.009, 8.341, 12.073], [9.542, 3.571, 9.358], [6.812, 3.724, 9.637], [1.055, 6.288, 7.413], [3.027, 8.918, 13.169], [8.012, 6.766, 11.701], [1.317, 7.613, 8.303], [9.718, 10.099, 10.505], [0.813, 2.128, 5.572], [0.845, 10.011, 10.069], [2.126, 0.716, 7.464], [5.026, 0.789, 12.334], [4.012, 3.692, 10.076], [6.137, 9.443, 5.851], [8.263, 2.987, 11.654], [1.363, 7.347, 9.874], [3.628, 1.309, 13.05], [2.962, 2.413, 12.104], [2.865, 8.094, 14.521], [5.452, 5.758, 6.974], [9.115, 1.937, 12.528], [3.242, 7.932, 6.182], [4.287, 6.706, 6.367], [5.501, 5.136, 11.401], [4.372, 2.923, 6.376], [5.309, 5.519, 8.58], [2.963, 2.548, 10.489], [9.908, 8.666, 11.302], [0.748, 2.457, 20.35], [2.613, 5.932, 14.9], [2.26, 3.487, 22.602], [4.01, 4.901, 23.088], [3.228, 3.157, 17.506], [9.414, 3.46, 20.474], [4.009, 10.148, 23.101], [5.764, 6.013, 22.807], [5.677, 10.292, 20.297], [9.258, 3.483, 22.606], [0.509, 4.899, 23.088], [2.296, 8.498, 20.403], [3.501, 7.172, 19.629], [2.259, 0.761, 22.805], [7.562, 5.173, 18.282], [4.008, 8.774, 24.573], [1.706, 0.972, 19.317], [7.506, 3.526, 24.56], [9.775, 2.065, 17.34], [9.28, 6.848, 12.755], [9.26, 2.232, 24.189], [2.259, 8.735, 22.618], [4.006, 3.529, 24.558], [0.511, 10.147, 23.101], [1.558, 2.098, 17.56], [5.504, 4.483, 18.598], [-0.165, 0.568, 18.601], [4.0, 6.168, 18.007], [4.529, 8.037, 17.01], [7.512, 4.899, 23.091], [0.509, 6.333, 24.618], [9.146, 6.418, 18.478], [4.01, 1.09, 24.618], [5.757, 3.489, 22.604], [5.757, 8.736, 22.618], [0.452, 4.854, 20.974], [7.487, 4.485, 20.525], [0.51, 1.089, 24.619], [0.512, 3.528, 24.558], [8.4, 1.042, 16.656], [2.26, 7.48, 24.197], [3.244, 2.375, 19.501], [7.515, 6.333, 24.621], [9.259, 0.756, 22.81], [5.762, 0.761, 22.807], [2.615, 4.746, 18.668], [3.618, 4.658, 16.222], [5.787, 1.67, 19.966], [0.746, 10.165, 20.912], [9.261, 6.011, 22.803], [9.258, 8.732, 22.616], [4.01, 6.334, 24.617], [5.645, 3.545, 20.399], [7.508, 10.146, 23.103], [5.76, 2.237, 24.188], [9.058, 3.668, 18.433], [2.179, 3.951, 20.47], [8.642, 1.719, 20.289], [0.586, 7.573, 19.69], [2.26, 2.238, 24.187], [3.822, 9.96, 20.962], [2.258, 6.013, 22.802], [6.237, 6.872, 18.158], [2.352, 9.635, 18.745], [9.315, 10.368, 20.278], [7.51, 1.088, 24.623], [9.261, 7.479, 24.197], [0.51, 8.774, 24.573], [5.762, 7.482, 24.198], [8.477, 6.598, 15.041], [7.505, 8.773, 24.574], [7.461, 9.995, 21.035], [0.094, 3.538, 14.314], [9.269, 4.349, 14.283], [1.361, 4.375, 14.289], [9.963, 7.736, 18.619], [3.948, 1.946, 14.508], [5.986, 8.288, 17.48], [2.449, 6.714, 16.753], [4.4, 0.965, 15.714], [0.502, 6.832, 14.571], [5.666, 9.874, 12.144], [4.712, 1.919, 16.874], [7.553, 4.647, 16.405], [4.552, 8.846, 12.523], [6.927, 9.678, 12.88], [0.071, 8.2, 17.316], [2.121, 8.818, 16.638], [3.177, 0.146, 16.059], [0.046, 2.703, 13.013], [6.999, 8.585, 16.443], [4.042, 4.586, 21.027], [5.567, 0.178, 15.226], [7.762, 10.247, 15.028], [5.915, 9.37, 18.58], [9.619, 7.332, 14.223], [0.053, 2.684, 15.554], [8.934, 8.753, 19.151]]}, "notes_on_the_results": {"note": "This is one small cell. Its step scatters from cell to cell by 0.6 to 1.2 V, depending on the layer, so only the mean of many is a prediction. A state's shares are as the DFT code divides it among the atoms, and another division would give other shares. In 26 of the 114 cells in the mean, cutting 3 bonds or fewer would part the two films. The other 88 have a mean shift of −0.44 ± 0.13 V."}, "run_times": ["melt and quench of 2 cells with the learned potential PET-MAD, 64 runs (170 atoms): 2,610 to 5,539 s each on 4 vCPUs (AMD EPYC, Intel Xeon).", "r²SCAN relaxation, 128 runs (170 atoms): 126 to 662 s each on 16 vCPUs (AMD EPYC, Intel Xeon).", "HSE06 single point, 3 runs (170 atoms): 481 to 887 s each on 16 vCPUs (AMD EPYC, Intel Xeon)."]}